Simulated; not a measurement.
{"formula": "YbRh2Ge2", "space_group": "I4/mmm", "property": "surface energy and work function", "of": {"face": "(1 0 1)", "terminations": ["Rh, with Ge at 0.48 Å beneath it as cut", "Yb, with Rh at 0.96 Å beneath it as cut"]}, "method": {"name": "r²SCAN on a slab", "program": "dft", "known_error": "In our r²SCAN tests, work functions were 0.2 eV too low on average and up to 0.7 (37 faces of 16 crystals), and five elements' mean surface energies within 21% of measurement; compounds' are untested."}, "notes": ["The surface stress is rough: in our test on one face of a metal, it went from 0.8 to 1.9 N/m with the mesh and the thickness.", "The cut breaks 17.5 Yb–Ge (3.18 Å), 17.5 Yb–Rh (3.30 Å), 8.7 Rh–Ge (2.44 Å) and 8.7 Rh–Rh (2.91 Å) bonds per nm², for the two new faces together.", "The slab's two sides differ, so its energy and stress are their means, and any pair of numbers is in the order of the terminations.", "The slab is bare and stoichiometric. A learned potential (PET-OMat) chose its cut and starting positions, from which r²SCAN relaxed it, with its middle held. A reconstruction may have been missed, and no other thickness was tried.", "The values leave out spin–orbit coupling.", "The remaining notes are on the crystal's structure and ground state.", "r²SCAN binds trivalent Yb too weakly, by about 0.6 eV for each Yb atom beyond its usual error, and divalent YbCl₂ by 0.4, in our tests against measurement. It also puts Yb's filled 4f levels too high, which narrows the gap of a compound of divalent Yb or closes it."], "caution": "The crystal's structure or ground state is in some doubt; see the notes after the results.", "structure": {"cell": {"a": 4.118, "c": 10.319}, "sites": [["Yb", "2a", 0, 0, 0], ["Rh", "4d", 0, 0.5, 0.25], ["Ge", "4e", 0, 0, 0.3761]], "relaxed_in": "r²SCAN", "starting_structure": "a calculated one from the Materials Project", "slab": {"atoms": 20, "thickness_A": 15.3, "surface_cell": {"a": 4.12, "b": 5.92, "gamma": 110.3}}}, "values": {"mean_surface_energy_J_per_m2": 1.67, "work_function_eV": [4.83, 2.8], "mean_tensile_surface_stress_averaged_over_directions_N_per_m": 0.7, "outer_atoms_move_out_from_slab_middle_A": [{"Rh": -0.24}, {"Yb": -0.24}]}, "ground_state": {"method": "r²SCAN", "program": "dft", "energy_above_hull_meV_per_atom": 0, "magnetic_order": "none"}, "notes_on_the_results": {"notes": ["Another cut of this face gives 1.65 J/m².", "The remaining notes are on the crystal's structure and ground state.", "Spin–orbit coupling takes the ground state's density of states at the Fermi level from 0.49 to 1.03 per eV per atom. So large a change may come from a sharp peak, and is then unreliable."]}, "run_times": {"this_property": ["The learned potential PET-OMat, first guess at the structure, which DFT may not use (5 atoms): 7 s on 4 vCPUs (Intel Xeon).", "The learned potential PET-OMat, screening and relaxations of candidate slabs, 3 runs (at most 112 atoms): from 39 s (1 face) to 2.2 min (13 faces) on 16 vCPUs (Intel Xeon), summing to 3.7 min.", "r²SCAN relaxation in a fixed cell, 5 runs (cell with vacuum): from 25 s (15 atoms, 81 k-points, 5 steps) to 2.4 min (40 atoms, 36 k-points, 6 steps) on 16 vCPUs, summing to 6.2 min.", "r²SCAN single point, 4 runs: from 64 s (5 atoms, 2,548 k-points) to 2.0 min (15 atoms, 196 k-points, cell with vacuum) on 4 vCPUs (Intel Xeon), summing to 6.0 min.", "r²SCAN single point, 6 runs: from 15 s (10 atoms, 1,300 k-points) to 2.5 min (30 atoms, 98 k-points, cell with vacuum) on 16 vCPUs, summing to 7.5 min.", "Together these used 5.0 vCPU-hours.", "These runs were for 5 cuts of its faces together."]}}